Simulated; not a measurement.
{"formula": "MnFe(PO4)2", "space_group": "Pmn2_1", "property": "orbital make-up of the electronic states", "method": {"name": "r²SCAN+U (U = 1.7 eV on Mn and 2.5 eV on Fe), with Löwdin's projections of the states", "program": "our DFT code", "known_error": "In our tests on eleven compounds of Cr to Ni, VASP's U, which acts on other orbitals than our DFT code's, gave the d states 1 to 9 points more of the valence edge, in one made the lowest empty state another band's, and moved the d states' centre up by up to 0.4 eV and the anion's p down by up to 0.6 in the five where those were compared, while another choice of orbitals often changes a share by 10 to 60% of itself."}, "notes": ["Our DFT code projects the states on free atoms' orbitals, made orthogonal by Löwdin's method, and our own script averages over energy, so counts and shares are approximate.", "A shell's centre is the mean energy of the middle 80% of its filled states, over all its element's atoms, and its marks are the means around their 10% and 90% points. Its count includes its share of the bonds, so a formally empty shell has one too.", "What a shell has below the lowest energy that is counted, as in the 2s bands of N, O and F, is left out, so its count can be short.", "Energies are from the valence-band top, and states are counted down to −12 eV. A shell may have gaps between its marks, so its centre is a mean and needn't be a level. Weight in a distant band can pull a mark far out, and the centre too.", "The U lowers the filled states of the shell that it acts on and raises the empty ones, so these figures depend on its size.", "The shares of the highest filled and the lowest empty state are means over any states that are degenerate with them. Those within 0.3 eV can differ, since a flatter band nearby can outweigh that state.", "The rest of the states lies in shells that aren't named, such as most elements' outer s, or in no orbital, as between the atoms. Most metals' empty p shells aren't projected on, so their neighbours' counts and shares take in part of that weight.", "The remaining notes are on the crystal's structure and ground state.", "In our tests on oxides, the gap in r²SCAN with a U missed measured ones by 0.5 eV on average, and was about as often too wide as too narrow.", "r²SCAN+U can choose the wrong magnetic order, or give one to a crystal that really has none."], "caution": "The crystal's structure or ground state is in some doubt; see the notes after the results.", "structure": {"cell": {"a": 5.898, "b": 9.765, "c": 4.81}, "sites": [["Mn", "2a", 0, 0.0354, 0], ["Fe", "2a", 0, 0.5249, 0.377], ["P", "2a", 0, 0.3446, 0.8255], ["P", "2a", 0, 0.8487, 0.5205], ["O", "2a", 0, 0.1914, 0.7655], ["O", "2a", 0, 0.3688, 0.136], ["O", "2a", 0, 0.6951, 0.5708], ["O", "2a", 0, 0.8735, 0.2061], ["O", "4b", 0.2021, 0.4189, 0.6777], ["O", "4b", 0.2035, 0.9185, 0.6665]], "relaxed_in": "r²SCAN+U (U = 1.7 eV on Mn and 2.5 eV on Fe)", "starting_structure": "a calculated one from the Alexandria database"}, "values": {"filled_shells": {"Mn 3d": {"electrons_per_atom": 4.9, "centre_eV": -3.37, "lower_mark_eV": -6.1, "upper_mark_eV": -0.8}, "Fe 3d": {"electrons_per_atom": 5.6, "centre_eV": -6.25, "lower_mark_eV": -7.9, "upper_mark_eV": -2.4}, "P 3p": {"electrons_per_atom": 1.0, "centre_eV": -5.62, "lower_mark_eV": -7.2, "upper_mark_eV": -2.9}, "O 2p": {"electrons_per_atom": 5.0, "centre_eV": -3.45, "lower_mark_eV": -7.1, "upper_mark_eV": -1.0}}, "shares_within_0.3_eV_of_the_valence_band_top_percent": {"O 2p": 61, "Mn 3d": 35, "the rest": 3}, "shares_within_0.3_eV_of_the_conduction_band_bottom_percent": {"Mn 3d": 55, "O 2p": 29, "Fe 3d": 7, "P 3p": 2, "the rest": 9}, "shares_of_the_highest_filled_state_percent": {"O 2p": 64, "Mn 3d": 33, "the rest": 3}, "shares_of_the_lowest_empty_state_percent": {"Mn 3d": 56, "O 2p": 23, "Fe 3d": 9, "P 3p": 2, "the rest": 10}}, "ground_state": {"method": "r²SCAN+U", "program": "our DFT code", "energy_above_hull_meV_per_atom": 11, "magnetic_order": "antiferromagnetic"}, "notes_on_the_results": {"notes": ["The remaining notes are on the crystal's structure and ground state.", "The electrons with a U may settle in several states, and this is the lowest that a search found in this cell."]}, "run_times": {"this_property": ["Our DFT code, r²SCAN+U single point with density of states (24 atoms, 75 k-points, 720-point k-mesh for the density of states, spin-polarised): 2.9 min on 16 vCPUs (AMD EPYC)."]}}